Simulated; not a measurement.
{"property": "capture of carriers at a defect's level", "host": "diamond", "formula": "C", "space_group": "Fd-3m", "defect": "Ti on a site of C", "symbol": "Ti_C", "level": "(+1/0)", "series": ["Capture at the levels of Ti_C in diamond", "Capture at the (+1/0) level of Ti_C in diamond, alone and with a neighbouring defect", "Capture at the (+1/0) level of defects on a site of C in diamond", "Capture at the (+1/0) level of Ti on a group-IV site, in several hosts"], "method": "Every value is calculated by DFT, and not measured, in our plane-wave PAW DFT code. Each is under its method's name: the screened hybrid HSE06; DD-r²SCAN, which is r²SCAN with a share of 1/ε∞ = 0.173 of unscreened exact exchange; the middle-range hybrid HISS; or plain r²SCAN, whose gap is too narrow. The cell has 216 sites, on r²SCAN's lattice, with a shifted 2×2×2 k-mesh and smooth cutoffs centred on 390 eV (HSE06, DD-r²SCAN, HISS and r²SCAN). Each charge's start came from a search of many sites, shapes and spins in r²SCAN and HSE06. HSE06 relaxed those starts. To find two states that a downhill path joins, one charge's structure is then given the other charge and relaxed. Each method relaxed both states at those spins, and followed each along the line through the minima, with closed shells kept unpolarised. Lower electronic states were searched for at both minima's structures, and not at the other points. The points take a looser SCF tolerance than the default, which moved a test's energy by under 0.2 meV. Where the carrier leaves its orbital on the defect, the difference of the two curves is extended as a straight line. Levels have Kumagai and Oba's correction (Phys. Rev. B 89, 195205), and count from that method's own band edges. Cross-sections follow Alkauskas, Yan and Van de Walle (Phys. Rev. B 90, 075202), on each method's anharmonic curves. All take HSE06's electron–phonon coupling with the bands within 26 meV of the edge, uncorrected for the cell's charge, and a point charge's Sommerfeld factor at HSE06's harmonic mean mass. That analysis is by our own code. There is no spin–orbit coupling, dispersion term, vibrational entropy or narrowing of the gap by vibrations.", "lab_check": {"result": "This kind missed most of the marks that were set before it was compared with measurements. Only its levels passed. The figures are HSE06's, mostly for Si, Ge and GaN, and no gate oxide or silicon nitride was checked.", "levels": "Passed in HSE06 and DD-r²SCAN, and missed in the other two. 55 of 57 were found, and missed by 0.13 eV on average (10% of the gap), and by up to 0.67. DD-r²SCAN's missed by 0.13, HISS's by 0.18 and r²SCAN's by 0.28. Differences within a host missed by 0.14 eV, which is 90% of their mean size, though those over 0.2 eV had the right sign in 93% of pairs. The only three in oxides (Ga₂O₃ and ZnO) were all about 0.4 eV too shallow (34 to 71% of their depth). HSE06's gaps of GaN and AlN are 8% too narrow, and the other hybrids' 5 to 16% too wide. Oxides' gaps may be further off.", "relaxation_energies": "Missed. 20 were too large by 0.17 eV on average (53% of the measured mean), as an offset and not a factor, and the other hybrids' were larger still. In GaN about 0.07 eV of that comes from how the measured ones are defined. Changes within a host were good to 28%, and those over 0.1 eV had the right sign in 96% of pairs. Ten phonon energies were 37% too low, largely as they leave out the ions beyond the cell.", "light": "Missed. All 16 energies were too low, by 0.45 eV on average (17%; DD-r²SCAN's missed by 12% and HISS's by 11%) and by up to 1.3 in ZnO, though changes over 0.2 eV within a host all had the right sign. Ten widths in GaN were within 11% on average, but their order was unreliable.", "cross_sections": "Missed badly. 30 of 44 got a value. The 16 that release under three times their relaxation energy were off by a median factor of 10, and by up to 10⁵. The other 14 were off by a median factor of about 6,000, and by up to 10¹⁰ or more, nearly all too low, as were all 7 at attractive centres.", "barriers": "Missed. The cross-sections' own had a value for only 11, which missed by 0.02 eV on average, or as much as their size. Of the 16 classical barriers on the curves, 8 were under 0.1 eV, and the rest were 0.12 to 2.3 eV. So a high barrier or a small cross-section here doesn't show that the real capture is slow."}, "known_error": "A random sample, of 69 levels of 25 defects, was repeated in HSE06 in a cell about twice as large, at one k-point. In gaps over 2 eV the levels moved by 0.3% of the gap on average, the relaxation energies by 1.5% of their mean and the barriers by 5% of theirs. In narrower gaps those were 1.3%, 7% and 27%, the last mostly in a few cases. Cross-sections typically moved under twofold, but at worst by over 10⁵ (in Ge). By the later, fuller set of those repeats, about one in nine distances between the minima, and one in seven Huang–Rhys factors, moved by 10% or more. Searching 26 crossings in all coordinates changed their barriers by about 20% of their mean, and lowered 5 by over 0.1 eV. In a small cell, VASP's HSE06 repeated 172 sums of the two relaxation energies to 0.3% of their mean in the wider gaps, and to 0.5% in the narrower. In one more it ended in another electronic state, and was 55% higher. A barrier that rests on an extended curve is rough. Searching 47 defects again, with three times the random moves, found a state that was over 0.1 eV lower at 5 of their 154 stable charges (3%), all in oxides.", "definitions": "Q is the mass-weighted distance along the straight line from the higher charge's minimum (x = 0) to the lower's (x = 1). A charge's relaxation energy is its energy at the other's structure above its own minimum. Its phonon energy is from the cell's curvature along Q about that minimum, and its Huang–Rhys factor counts the phonons in its relaxation. A barrier on the curves is the least classical energy at which the two states meet, with the carrier at its band's edge. Tunnelling or a crossing off the line can make a real activation energy far lower, and a repulsive centre's field adds to it. Marcus's is (released − λ)²/4λ, for the mean relaxation energy λ, where the two are within twofold. A capture is inverted if it releases more than the final charge's relaxation energy. Light's energies are vertical ones, between the level and that band's edge. They're given where they lie in the gap and both charges keep the carrier on the defect, and don't show that it glows. A width is at half height, for a Gaussian. It takes one vibration along the line for all those in the cell, and so is narrower than they would give wherever soft and stiff ones both take part. A cross-section is for direct capture by many phonons alone, into one final structure, and is the coefficient over √(3kT/m), with the density-of-states mass. It leaves out capture through excited or hydrogen-like states, other vibrations, Auger capture and light, so a real one can be far larger. The carrier is taken to be in its band, though many oxides trap holes by themselves. A host's atom between the sites, with an empty site beside it, has sometimes just swung aside by about 1 Å, with its bonds whole. A small v is a vacancy.", "notes_with_values_in_HSE06_unless_they_name_another_method": ["Some of these results are doubtful; see the notes after them."], "band_gap_eV": {"HSE06": 5.29, "DD-r²SCAN": 5.59, "HISS": 6.02, "r²SCAN": 4.36}, "level_above_valence_band_eV": {"HSE06": 0.05, "DD-r²SCAN": 0.18, "HISS": 0.3, "r²SCAN": -0.26}, "distance_between_the_minima_u½Å": {"HSE06": 0.67, "DD-r²SCAN": 0.67, "HISS": 0.66, "r²SCAN": 0.66}, "longest_move_of_an_atom_Å": {"HSE06": 0.11, "DD-r²SCAN": 0.12, "HISS": 0.12, "r²SCAN": 0.07}, "states": [{"charge": 1, "net_spin_μB": 1, "structure_in_HSE06": "One Ti lies 0.46 Å from a 4-fold site of C, with 12 C at 1.80 to 2.60 Å. Only an atom's twelve nearest neighbours are counted, and others may be as near as the last.", "relaxation_is_a_rough_one_from_an_extended_curve_in": "r²SCAN", "relaxation_energy_eV": {"HSE06": 0.23, "DD-r²SCAN": 0.25, "HISS": 0.31, "r²SCAN": 0.1}, "phonon_energy_meV": {"HSE06": 66, "DD-r²SCAN": 69, "HISS": 76, "r²SCAN": 48}, "Huang_Rhys_factor": {"HSE06": 3.5, "DD-r²SCAN": 3.6, "HISS": 4.1, "r²SCAN": 2.1}}, {"charge": 0, "net_spin_μB": 0, "structure_in_HSE06": "One Ti lies 0.49 Å from a 4-fold site of C, with 12 C at 1.79 to 2.65 Å. Only an atom's twelve nearest neighbours are counted, and others may be as near as the last.", "relaxation_energy_eV": {"HSE06": 0.27, "DD-r²SCAN": 0.28, "HISS": 0.33, "r²SCAN": 0.18}, "phonon_energy_meV": {"HSE06": 72, "DD-r²SCAN": 75, "HISS": 82, "r²SCAN": 59}, "Huang_Rhys_factor": {"HSE06": 3.7, "DD-r²SCAN": 3.8, "HISS": 4.1, "r²SCAN": 3.0}}], "electron_capture": {"reaction": "Ti_C(+1) + e⁻ → Ti_C(0)", "centre": "attractive", "energy_released_eV": {"HSE06": 5.25, "DD-r²SCAN": 5.4, "HISS": 5.72, "r²SCAN": 4.61}, "barrier_rests_on_an_extended_curve_in": "r²SCAN", "barrier_on_the_curves_eV": {"HSE06": "over 2.5", "DD-r²SCAN": "over 2.5", "HISS": "over 2.5", "r²SCAN": "over 2.5"}, "Marcus's_barrier_eV": {"HSE06": "over 2.5", "DD-r²SCAN": "over 2.5", "HISS": "over 2.5", "r²SCAN": "over 2.5"}, "emitted_light_eV": {"HSE06": 4.98, "DD-r²SCAN": 5.12, "HISS": 5.39}, "its_width_at_0_K_eV": {"HSE06": 0.32, "DD-r²SCAN": 0.34, "HISS": 0.38}, "doubts_on_the_cross_section": "In HSE06 the capture releases over three times its relaxation energy, where one vibration gives far too little, and other routes usually take over. An attractive centre often captures much faster through its hydrogen-like states.", "direct_multiphonon_cross_section_at_300_K_cm²": {"HSE06": "under 1e-24", "DD-r²SCAN": "under 1e-24", "HISS": "under 1e-24", "r²SCAN": "under 1e-24"}, "in_HSE06": {"coupling_eV_per_u½Å": 0.054, "coupling_taken_at": "Ti_C(+1)", "Sommerfeld_factor_at_300_K": 17.0}}, "hole_capture": {"reaction": "Ti_C(0) + h⁺ → Ti_C(+1)", "centre": "neutral", "energy_released_eV": {"HSE06": 0.05, "DD-r²SCAN": 0.18, "HISS": 0.3, "r²SCAN": -0.26}, "barrier_on_the_curves_eV": {"HSE06": 0.04, "DD-r²SCAN": 0.01, "HISS": 0.0}, "Marcus's_barrier_eV": {"HSE06": 0.04, "DD-r²SCAN": 0.01, "HISS": 0.0, "r²SCAN": 0.28}, "absorbed_light_that_frees_the_carrier_eV": {"HSE06": 0.31, "DD-r²SCAN": 0.47, "HISS": 0.63}, "direct_multiphonon_cross_section_at_300_K_cm²": {"HSE06": 5.3e-15, "DD-r²SCAN": 2.2e-14, "HISS": 2.3e-14}, "its_range_among_the_hybrids_in_decades": 0.6, "in_HSE06": {"coupling_eV_per_u½Å": 0.17, "coupling_taken_at": "Ti_C(+1)", "Sommerfeld_factor_at_300_K": 1.0, "coefficient_at_300_K_cm³_per_s": 8e-08, "cross_section_cm²": {"150 K": 7.4e-15, "450 K": 4.5e-15}, "its_activation_energy_near_300_K_eV": -0.01}}, "agreement_between_methods": {"the_level_lies": {"in the gap's lower half": "HSE06, DD-r²SCAN and HISS", "outside the gap": "r²SCAN"}, "the_lower_barrier_on_the_curves_is": {"the hole's": "HSE06, DD-r²SCAN, HISS and r²SCAN"}, "the_electron's_capture_is": {"inverted": "HSE06, DD-r²SCAN, HISS and r²SCAN"}, "the_hole's_capture_is": {"not inverted": "HSE06, DD-r²SCAN, HISS and r²SCAN"}, "range_of_λ_among_the_hybrids_as_percent_of_its_mean": 26}, "atoms_in_HSE06": {"orbital_that_takes_the_carrier": "By Löwdin's projections at x = 0.5 and one k-point, which can make like atoms differ, it has 28% on C3 (mostly p) and 25% on Ti1 (mostly d), and 9% on the half of the atoms that is furthest from the defect.", "bonds_and_near_distances_that_change_most_Å_from_+1_to_0": ["C6–Ti1 2.603 → 2.537", "C4–Ti1 2.586 → 2.648", "C5–Ti1 2.587 → 2.648", "C3–Ti1 1.843 → 1.794", "C8–Ti1 2.693 → 2.648", "C7–Ti1 2.693 → 2.648"], "columns": "atom | place at x = 0, in Å from the defect's middle | move to x = 1, in Å | moments at x = 0 and 1, in μB", "nearest_atoms": ["Ti1 | 0.00 0.00 0.00 | 0.00 -0.07 0.00 | 0.24 0.00", "C1 | 0.73 -0.83 -1.42 | 0.03 0.01 -0.02 | 0.02 0.00", "C2 | -1.42 -0.83 0.73 | -0.02 0.01 0.03 | 0.02 0.00", "C3 | 0.83 1.42 0.83 | -0.07 -0.05 -0.07 | 0.29 0.00", "C4 | 1.54 2.06 -0.28 | 0.01 0.01 0.01 | 0.04 0.00", "C5 | -0.28 2.06 1.54 | 0.01 0.01 0.01 | 0.04 0.00", "C6 | 0.59 -2.46 0.59 | 0.00 0.01 0.00 | 0.00 0.00", "C7 | -0.29 -1.62 -2.13 | 0.01 0.01 0.00 | 0.00 0.00", "C8 | -2.13 -1.62 -0.28 | 0.00 0.01 0.01 | 0.00 0.00"]}, "curves_in_HSE06": {"columns": "x | Q in u½Å | the cell's energy in eV above its own minimum, of Ti_C(+1) | of Ti_C(0). Brackets mark a point that the curve leaves out, as one charge's electrons are changing their state there or before it, and a dash one that wasn't obtained.", "points": ["-3.53 | -2.38 | 2.588 | 4.268", "-2.53 | -1.70 | 1.381 | 2.788", "-1.61 | -1.09 | 0.587 | 1.637", "-0.77 | -0.52 | 0.138 | 0.794", "0.00 | 0.00 | 0.000 | 0.266", "0.25 | 0.17 | 0.015 | 0.152", "0.50 | 0.34 | 0.059 | 0.068", "0.75 | 0.50 | 0.132 | 0.017", "1.00 | 0.67 | 0.231 | 0.000", "1.71 | 1.15 | (0.311) | 0.147", "2.44 | 1.64 | – | 0.609", "3.16 | 2.13 | – | 1.404", "3.92 | 2.64 | – | 2.599"]}, "host_crystal": {"primitive_cell_Å": ["0.0000 1.7799 -1.7799", "-1.7799 -1.7799 0.0000", "0.0000 1.7799 1.7799"], "supercell_matrix": [[-3, 0, 3], [-3, 0, -3], [-3, -6, -3]], "nearest_image_Å": 10.7, "means_over_directions_in_r²SCAN": {"optical_permittivity": 5.78, "static_permittivity": 5.78}, "masses_of_one_band_and_valley_in_HSE06": {"electron": {"density_of_states": 0.48, "harmonic_mean": 0.37}, "hole": {"density_of_states": 0.61, "harmonic_mean": 0.33}}}, "notes_on_the_results": {"notes_with_values_in_HSE06_unless_they_name_another_method": ["In r²SCAN the level lies outside the gap, so one of the two charges would give up its carrier to a band."]}, "run_times": ["HSE06 relaxation and search for lower electronic states in our DFT code, 3 runs (216 atoms): 21 to 45 s each on one H100.", "HSE06 in our DFT code: both charges' relaxations, the points of both curves, and the searches for lower electronic states (216 atoms): 180 s on one H100.", "HSE06 relaxation of the perfect supercell, and band edges in the primitive cell, in our DFT code (216 atoms): 9 s on one H200.", "HSE06 electron–phonon couplings with the band edges in our DFT code (216 atoms): 114 s on one H100.", "DD-r²SCAN in our DFT code: both charges' relaxations, the points of both curves, and the searches for lower electronic states (216 atoms): 223 s on one H100.", "DD-r²SCAN relaxation of the perfect supercell, and band edges in the primitive cell, in our DFT code (216 atoms): 15 s on one H200.", "HISS in our DFT code: both charges' relaxations, the points of both curves, and the searches for lower electronic states (216 atoms): 237 s on one H100.", "HISS relaxation of the perfect supercell, and band edges in the primitive cell, in our DFT code (216 atoms): 27 s on one H200.", "r²SCAN in our DFT code: both charges' relaxations, the points of both curves, and the searches for lower electronic states (216 atoms): 1,367 s on 32 vCPUs (Intel Xeon 6975P-C).", "r²SCAN relaxation of the perfect supercell, and band edges in the primitive cell, in our DFT code (216 atoms): 27 s on 32 vCPUs (Intel Xeon)."]}